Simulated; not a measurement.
{"formula": "ZnNiP2O7", "space_group": "P2_1/c", "property": "orbital make-up of the electronic states", "method": {"name": "r²SCAN+U (U = 2.4 eV on Ni), with Löwdin's projections of the states", "program": "our DFT code", "known_error": "In our tests on eleven compounds of Cr to Ni, VASP's U, which acts on other orbitals than our DFT code's, gave the d states 1 to 9 points more of the valence edge, in one made the lowest empty state another band's, and moved the d states' centre up by up to 0.4 eV and the anion's p down by up to 0.6 in the five where those were compared, while another choice of orbitals often changes a share by 10 to 60% of itself."}, "notes": ["Our DFT code projects the states on free atoms' orbitals, made orthogonal by Löwdin's method, and our own script averages over energy, so counts and shares are approximate.", "A shell's centre is the mean energy of the middle 80% of its filled states, over all its element's atoms, and its marks are the means around their 10% and 90% points. Its count includes its share of the bonds, so a formally empty shell has one too.", "What a shell has below the lowest energy that is counted, as in the 2s bands of N, O and F, is left out, so its count can be short.", "In our tests against measurement (in arXiv:1505.05245 and arXiv:2007.11150), r²SCAN put the d states of Zn and Cd 1.6 to 3.2 eV too high.", "Energies are from the valence-band top, and states are counted down to −12 eV, or −17 for Zn 3d. A shell may have gaps between its marks, so its centre is a mean and needn't be a level. Weight in a distant band can pull a mark far out, and the centre too.", "The U lowers the filled states of the shell that it acts on and raises the empty ones, so these figures depend on its size.", "The shares of the highest filled and the lowest empty state are means over any states that are degenerate with them. Those within 0.3 eV can differ, since a flatter band nearby can outweigh that state.", "The rest of the states lies in shells that aren't named, such as most elements' outer s, or in no orbital, as between the atoms. Most metals' empty p shells aren't projected on, so their neighbours' counts and shares take in part of that weight.", "The remaining notes are on the crystal's structure and ground state.", "In our tests on oxides of divalent Mn or Ni, the gap in r²SCAN with a U was mostly too narrow, by up to 1.8 eV.", "r²SCAN+U can choose the wrong magnetic order, or give one to a crystal that really has none."], "structure": {"cell": {"a": 6.955, "b": 8.29, "c": 9.008, "beta": 113.64}, "sites": [["Zn", "4e", 0.1956, 0.0559, 0.3187], ["Ni", "4e", 0.2709, 0.075, 0.8911], ["P", "4e", 0.0291, 0.726, 0.9676], ["P", "4e", 0.4403, 0.7297, 0.2589], ["O", "4e", 0.0225, 0.0905, 0.6573], ["O", "4e", 0.0552, 0.6106, 0.4], ["O", "4e", 0.1276, 0.2347, 0.4525], ["O", "4e", 0.2466, 0.6689, 0.1009], ["O", "4e", 0.3812, 0.2392, 0.2989], ["O", "4e", 0.3894, 0.613, 0.8164], ["O", "4e", 0.4786, 0.5921, 0.3802]], "relaxed_in": "r²SCAN+U (U = 2.4 eV on Ni)", "starting_structure": "a calculated one from the Materials Project"}, "values": {"filled_shells": {"Zn 3d": {"electrons_per_atom": 10.0, "centre_eV": -4.04, "lower_mark_eV": -5.5, "upper_mark_eV": -2.1}, "Ni 3d": {"electrons_per_atom": 8.2, "centre_eV": -2.33, "lower_mark_eV": -5.1, "upper_mark_eV": -0.7}, "P 3p": {"electrons_per_atom": 1.1, "centre_eV": -5.74, "lower_mark_eV": -9.4, "upper_mark_eV": -2.3}, "O 2p": {"electrons_per_atom": 5.1, "centre_eV": -3.33, "lower_mark_eV": -7.3, "upper_mark_eV": -0.7}}, "shares_within_0.3_eV_of_the_valence_band_top_percent": {"O 2p": 79, "Ni 3d": 13, "Zn 3d": 6, "the rest": 2}, "shares_within_0.3_eV_of_the_conduction_band_bottom_percent": {"Ni 3d": 87, "O 2p": 7, "P 3p": 1, "the rest": 4}, "shares_of_the_highest_filled_state_percent": {"O 2p": 81, "Ni 3d": 11, "Zn 3d": 7, "the rest": 2}, "shares_of_the_lowest_empty_state_percent": {"Ni 3d": 87, "O 2p": 6, "P 3p": 2, "the rest": 5}}, "ground_state": {"method": "r²SCAN+U", "program": "our DFT code", "energy_above_hull_meV_per_atom": 0, "magnetic_order": "antiferromagnetic"}, "run_times": {"this_property": ["Our DFT code, r²SCAN+U single point with density of states (88 atoms, 3×3×3 k-mesh, 245-point k-mesh for the density of states, spin-polarised): 9.7 min on 16 vCPUs (AMD EPYC)."]}}